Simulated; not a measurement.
{"formula": "Ba2InSbO6", "space_group": "Fm-3m", "property": "point defect", "of": {"defect": "F on O's site"}, "method": {"name": "r²SCAN supercell at one k-point, searched from several starting structures in PBEsol, relaxed in VASP, given its energies by single points in our DFT code, corrected for its size, and set against HSE06's band edges", "program": "VASP 6.6.1 for the supercells' structures, with our DFT code for their energies, our DFT code for the band edges and the permittivity, and pydefect 0.10.1 for the correction", "known_error": "Twenty donors' levels were 0.15 eV from measured ones on average, but the seven deeper than 0.1 eV were 0.4 off and the worst 1.4; formation energies were 0.5 eV off for Schottky and Frenkel pairs, nearly all in halides, and a like calculation of neutral oxygen vacancies was 0.8 eV off. All those tests but the oxygen vacancies' had VASP's energies for the supercells, and not our DFT code's. The cells weren't relaxed again in our DFT code, which would usually change the energies only slightly."}, "notes": ["Charges from +1 to −1 were calculated, in a supercell of 60 atoms whose images lie 10.2 Å apart. There, at one mean-value k-point, away from Γ, VASP relaxed eight defect structures with PBEsol, and then, with r²SCAN, the best at each charge that the defect held. A relaxation stops, often at its first step in the second functional, once it is predicted to gain under 4 meV more in the first or 8 meV in the second, and that gain is counted. One that runs out of steps may have up to 50 meV left. The size correction (after Kumagai and Oba) uses a static permittivity of 18.2.", "The remaining notes are on the crystal's structure and ground state.", "The gap of an oxide of Zn, Cd, In or tetravalent Sn in r²SCAN is often half the real one."], "caution": "Some of these results are doubtful; see the notes after them.", "structure": {"cell": {"a": 8.291}, "sites": [["Ba", "8c", 0.25, 0.25, 0.25], ["In", "4a", 0, 0, 0], ["Sb", "4b", 0.5, 0.5, 0.5], ["O", "24e", 0.26, 0, 0]], "relaxed_in": "r²SCAN", "starting_structure": "a calculated one from the Materials Cloud three-dimensional crystals database, as copied in the data set Massive Atomic Diversity"}, "values": {"host_band_gap_eV": 2.62, "stable_charges": [1, 0], "further_charges_may_be_stable": true, "transition_levels": [{"charges": "+1/0", "above_valence_band_eV": 2.61, "below_conduction_band_eV": 0.01, "kind": "shallow donor"}], "formation_energy_with_fermi_level_at_valence_band_top_eV": {"+1": -1.93, "0": 0.68}, "formation_energy_with_fermi_level_in_mid_gap_eV": -0.62, "growth_for_these_energies": {"favours_the_defect": "most", "chemical_potentials_from_elements_at_0_K_eV": {"F": -4.09, "O": -2.38}, "in_equilibrium_with": ["elemental Sb", "solid In₂O₃ from the Materials Project", "solid BaSb₂O₆ from the Materials Project", "solid BaF₂ from the Materials Project"]}}, "ground_state": {"method": "r²SCAN", "program": "our DFT code", "energy_above_hull_meV_per_atom": 0, "magnetic_order": "none"}, "notes_on_the_results": {"notes": ["Aligned by the mean electrostatic potential, HSE06's valence-band top lies 0.83 eV below r²SCAN's, and its conduction-band bottom 0.21 eV above r²SCAN's, whose gap is 1.57 eV with the supercell's settings. These values leave out spin–orbit coupling, which hardly changes the ground state's gap. Unless it is said below, a deep level stays put while those edges move, so its depth changes by that edge's shift.", "The formation energies and levels are from single points in our DFT code with r²SCAN, at the same k-point, on the structures that VASP relaxed: the perfect cell's and the defect's at a charge of +1. The elements' energies are our DFT code's too, as the chemical potentials are. The structures, the spins, the orbitals that decide which states count and the band masses are VASP's. So are r²SCAN's own gap and band edges above.", "The level (+1/0) is shallow: no deeper state of its electron was found by a search that began in PBEsol, and a hydrogen-like model with a calculated band mass of 0.21 free-electron masses binds it by under 0.01 eV.", "At a charge of +1, it has 1 Sb at 2.13 Å, 1 In at 2.22 Å and 4 Ba at 2.99 Å, where O had 1 Sb at 1.99 Å, 1 In at 2.16 Å and 4 Ba at 2.93 Å.", "At a charge of −1 the extra electrons spread widely from each of the search's usual starting structures that settled in PBEsol, whose conduction band lies too low. So three distorted starting structures were relaxed again at a k-point where that band lies 1.41 eV higher. None gave a settled structure with those electrons localised in the gap. A DX centre isn't ruled out.", "F₂ and O₂ are taken as no richer than at 1000 K and 1 bar, and all else is at 0 K. With the Fermi level less than 1.93 eV above the valence-band top its energy is below zero, so it would form until it had pushed the Fermi level back.", "Only the nearest neighbours are listed, so longer bonds may be left out. HSE06 often makes so wide a gap too narrow, by a few tenths of an eV or, in the widest, by over 2 eV, so levels may lie further from one edge or both than is given, and one just inside the true gap may be missed. The edges' error also passes into the formation energies of charged states, and of those with a shallow or localised carrier."]}, "run_times": {"this_property": ["Our DFT code, HSE06 single point (10 atoms, 4×4×4 k-mesh): 19 s on 16 vCPUs (AMD EPYC).", "Our DFT code, r²SCAN single point with band energies (10 atoms, 5×5×5 k-mesh, bands at 4 k-points): 6 s on 4 vCPUs (AMD EPYC).", "Our DFT code, r²SCAN DFPT Γ-point phonons, permittivity and Born charges with their ground state (10 atoms, 5×5×5 k-mesh, further k-points of its own for the field's response): 25 s on 16 vCPUs (AMD EPYC).", "pydefect, finite-size charge corrections, 7 runs: 2 s each on 4 vCPUs (AMD EPYC), summing to 14 s.", "Our DFT code, r²SCAN single point, 2 runs (60 atoms, 1 k-point): 41 s (charged cell) and 68 s on 4 vCPUs (Intel Xeon).", "Its runs, timed or not, include those on the perfect crystal, and any on an element, but not those behind its hull of competing phases."]}}